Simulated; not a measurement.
{"formula": "Fe14CoGe", "space_group": "Cmmm", "property": "surface energy and work function", "of": {"face": "(1 1 1)", "terminations": ["Fe7Ge, with Fe7Co at 2.03 Å beneath it as cut", "Fe7Co, with Fe7Ge at 2.03 Å beneath it as cut"]}, "method": {"name": "r²SCAN on a slab", "program": "dft", "known_error": "In our r²SCAN tests on four faces of Fe and Ni, work functions were 0.25 to 1.0 eV too low, and Fe's mean surface energy matched measurement; other magnets' are untested."}, "notes": ["The slab was started in the crystal's magnetic order, and no other was tried at the face.", "The surface stress is rough: in our test on one face of a metal, it went from 0.8 to 1.9 N/m with the mesh and the thickness.", "The moments are sizes, for each element's outermost atoms, however deep those lie. Each is within a sphere whose radius is about 0.4 of its atom's shortest bond, so a change in that bond at the face changes the value by that alone.", "The cut breaks 51.7 Fe–Fe (2.45 to 2.90 Å), 6.5 Fe–Co (2.47 to 2.87 Å), 6.5 Fe–Ge (2.48 to 2.83 Å) and 2.2 Co–Ge (2.90 Å) bonds per nm², for the two new faces together.", "The slab's two sides differ, so its energy and stress are their means, and any pair of numbers is in the order of the terminations.", "The slab is bare and stoichiometric. A learned potential (PET-OMat) chose its cut and starting positions, from which r²SCAN relaxed it, with its middle held. A reconstruction may have been missed, and no other thickness was tried.", "The remaining notes are on the crystal's structure and ground state.", "r²SCAN puts the magnetic metals Cr, Fe and Co too low in energy beside many of their compounds, so one that has been made can seem unstable, most of all where that element is among its competing phases.", "r²SCAN can give a metal moments that are too large, or that the real one lacks, and can choose the wrong order."], "values": {"mean_surface_energy_J_per_m2": 2.38, "work_function_eV": [4.72, 4.88], "mean_tensile_surface_stress_averaged_over_directions_N_per_m": 2.0, "outer_atoms_move_out_from_slab_middle_A": [{"Fe": -0.05, "Ge": 0.27}, {"Fe": {"least": -0.05, "greatest": 0.06}, "Co": -0.13}], "moment_within_spheres_of_topmost_atoms_μB": [{"Fe": 2.92, "Co": 1.98}, {"Fe": 2.98, "Co": 1.94}], "their_moment_within_spheres_in_the_crystal_μB": [{"Fe": 2.75, "Co": 1.99}, {"Fe": 2.77, "Co": 1.99}]}, "structure": {"cell": {"a": 5.793, "b": 8.069, "c": 8.069}, "sites": [["Fe", "2a", 0, 0, 0], ["Fe", "2b", 0.5, 0, 0], ["Fe", "4e", 0.25, 0.25, 0], ["Fe", "4f", 0.25, 0.25, 0.5], ["Fe", "8n", 0, 0.247, 0.2508], ["Fe", "8o", 0.2568, 0, 0.2483], ["Co", "2c", 0.5, 0, 0.5], ["Ge", "2d", 0, 0, 0.5]], "relaxed_in": "r²SCAN", "starting_structure": "a calculated one from the Alexandria database", "slab": {"atoms": 48, "thickness_A": 12.2, "surface_cell": {"a": 4.97, "b": 9.48, "gamma": 80.4}}}, "ground_state": {"method": "r²SCAN", "program": "dft", "energy_above_hull_meV_per_atom": 14, "magnetic_order": "ferromagnetic"}, "run_times": {"this_property": ["The learned potential PET-OMat, first guess at the structure, which DFT may not use (16 atoms): 14 s on 4 vCPUs (AMD EPYC).", "The learned potential PET-OMat, screening and relaxations of candidate slabs, 3 runs (at most 96 atoms): from 36 s (1 face) to 1.9 min (12 faces) on 16 vCPUs (AMD EPYC), summing to 3.4 min.", "r²SCAN relaxation in a fixed cell, 3 runs (spin-polarised, cell with vacuum, 5 steps): from 1.9 min (32 atoms, 64 k-points) to 5.6 min (48 atoms, 32 k-points) on 16 vCPUs (AMD EPYC), summing to 13 min.", "r²SCAN single point, 5 runs (spin-polarised): from 46 s (16 atoms, 1,089 k-points) to 7.0 min (48 atoms, 66 k-points, cell with vacuum) on 16 vCPUs, summing to 16 min.", "r²SCAN single point (16 atoms, 1,078 k-points, spin-polarised): 3.0 min on 4 vCPUs (AMD EPYC 9R45).", "r²SCAN relaxation in a fixed cell (48 atoms, 40 k-points, spin-polarised, cell with vacuum, 5 steps): 3.0 min on 16 vCPUs (AMD EPYC).", "r²SCAN single point (48 atoms, 77 k-points, spin-polarised, cell with vacuum): 2.6 min on 16 vCPUs (AMD EPYC).", "Together these used 10 vCPU-hours.", "These runs were for 4 cuts of its faces together."]}}